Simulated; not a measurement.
{"material": "amorphous SiO₂/largely crystalline HfO₂ with an oxide layer of 75% W and 25% Ge", "family": "dipole layers between amorphous silica and largely crystalline hafnia", "design": {"dopant": "W", "codopant": "Ge", "share": 25}, "added_cations_1e14_per_cm2": {"Ge": 1.81, "W": 5.44}, "method": "Learned potentials made this structure. NEP89 quenched the two films, and PET-MAD relaxed them, and then, with every mass set to 25 u, melted the middle of the stack at 5000 K, held it at 3200 K for 4.5 ps, cooled it to 1400 K in 9 ps and then to 100 K, and relaxed it. r²SCAN at 500 eV (PAW, Γ point, dipole correction) then relaxed it for up to 12 steps, towards 0.12 eV/Å. Atoms tagged 0 stayed where the potentials put them, and those tagged 2 moved as one body. The undoped stacks' and crystalline oxides' values were calculated beforehand in the DFT code, with the same PAW files. A threshold shift is the vacuum step of a blank, which is the same stack with a layer of HfO₂, less this stack's.", "check_against_measurements": "This method missed its check: for six elements, differences between mean shifts were 0.32 V off, where 0.25 was allowed and predicting no change gives 0.44. That supports a large change's direction, and not its size. The other quantities are unchecked. No measured shift was compared for Ge. No measured shift was compared for W.", "limits": "There is no silicon channel, gate metal or fixed charge, and the layer was put at the interface by hand. The potentials have no explicit long-range electrostatics. PET-MAD's energies favour large dipoles more than r²SCAN's do, so it probably exaggerates differences between layers. The slab's free faces can set its gap. The melt's height is fixed by an assumed volume for each oxide, which the added thickness mostly repeats.", "note": "This is one small glass. Its step scatters from glass to glass by 0.6 to 1.2 V, depending on the layer, so only the mean of many is a prediction. A state's shares are as the DFT code divides it among the atoms, and another division would give other shares.", "zero_of_the_shifts": "The blank only adds HfO₂ to HfO₂, which should shift nothing, yet its vacuum step lies 0.26 ± 0.05 V from that of the stack with no layer, for an unknown cause. So the zero of these shifts is unsure by about that much, and those from the blank were mostly more negative than the measured ones.", "threshold_shift_of_all_cells_V": {"mean": -0.291, "standard_error": 0.09, "cells": 120, "mean_from_the_stack_with_no_layer": -0.028}, "r2SCAN": {"vacuum_step_hafnia_less_silica_eV": -1.689, "slab_gap_eV": 3.208, "highest_filled_state_shares": {"Si": 0.0, "O": 0.96, "Hf": 0.04, "Ge": 0.0, "W": 0.0}, "lowest_empty_state_shares": {"Si": 0.0, "O": 0.4, "Hf": 0.02, "Ge": 0.0, "W": 0.57}, "threshold_shift_V": 0.293, "largest_force_left_eV_per_angstrom": 0.061, "dopants": {"Ge": {"effective_coordination_number": 4.38, "oxygen_bond_angstrom": 1.792, "share_of_its_oxygens_on_Si": 0.33, "share_of_its_oxygens_on_Hf": 0.33}, "W": {"effective_coordination_number": 4.25, "oxygen_bond_angstrom": 1.816, "share_of_its_oxygens_on_Si": 0.12, "share_of_its_oxygens_on_Hf": 0.33}}, "Si_O_Si_bridges": 45, "oxygens_on_one_Si": 6, "O_O_bonds": 0}, "structure_from_the_learned_potentials": {"cell_angstrom": [10.5, 10.5, 30.0], "elements": "Si O O Si O O O O O O O O O O Si O O O O Si O Si O Si O O O Si O O Si O Si Si O O O O O Si O O Si Si Si Si Si O O O O O O Si Si O O O Si Si Si Si O O O O O O Si Si O O O O Hf O O Hf Hf O O Hf O O O O O Hf Hf O O Hf Hf O O Hf O O O O O Hf O O O Hf Hf Hf O O Hf O O O Hf O O O O O O O O Hf O Hf Hf Hf Hf O O O O O O O O Hf Hf Hf Hf O O O O Ge O O O O O O Ge O O O O W O W O O W O O W O O O O W O W O", "tags": "100111110011010010000000101011011001100100010100000110010011110011111001221221222221111112221121211121212221121212221122112211212111221212221111111111111111111111111111111111", "positions_angstrom": [[5.106, 5.222, 9.673], [6.033, 1.217, 6.152], [3.886, 8.082, 8.468], [3.712, 6.096, 11.383], [10.403, 1.231, 12.211], [0.144, 6.642, 11.642], [10.308, 0.371, 9.698], [6.139, 4.034, 9.974], [4.447, 2.524, 7.878], [1.002, 2.716, 5.115], [0.742, 1.288, 19.253], [7.359, 3.044, 11.791], [8.086, 0.843, 7.837], [1.351, 7.867, 9.516], [3.244, 1.565, 8.408], [6.092, 9.52, 7.684], [10.12, 3.987, 11.848], [9.304, 9.105, 7.886], [6.905, 5.936, 5.88], [1.547, 9.244, 5.719], [5.449, 5.414, 8.131], [9.769, 4.477, 8.347], [0.288, 3.91, 7.247], [2.596, 6.413, 5.842], [5.633, 9.718, 17.418], [10.462, 9.365, 5.439], [8.052, 9.63, 10.0], [6.982, 0.121, 6.854], [3.505, 5.053, 10.095], [2.101, 2.872, 12.395], [2.14, 1.703, 5.73], [8.316, 5.41, 10.873], [6.718, 9.888, 10.839], [4.805, 9.402, 8.655], [7.857, 9.764, 5.786], [8.713, 3.477, 9.228], [6.062, 3.914, 14.678], [8.753, 5.523, 7.657], [1.642, 5.239, 5.244], [0.604, 0.216, 11.164], [5.622, 3.816, 5.979], [9.032, 7.354, 5.823], [8.516, 5.862, 6.093], [6.114, 1.992, 11.926], [4.952, 2.414, 6.328], [6.826, 10.256, 13.791], [9.152, 8.893, 6.251], [4.192, 6.049, 5.822], [2.104, 0.169, 5.178], [2.278, 7.878, 5.137], [9.487, 4.816, 5.232], [2.861, 2.315, 9.767], [2.697, 5.794, 15.329], [5.515, 5.344, 6.495], [2.284, 7.912, 8.219], [5.384, 9.256, 10.163], [2.138, 6.531, 7.397], [2.01, 1.713, 7.366], [8.977, 10.338, 8.878], [1.19, 7.765, 11.116], [9.946, 5.34, 11.007], [7.683, 3.954, 10.451], [3.814, 0.082, 8.246], [1.738, 9.137, 7.322], [0.119, 5.184, 9.53], [6.42, 0.97, 10.722], [5.246, 6.409, 10.852], [2.218, 0.524, 11.236], [2.968, 1.982, 11.342], [0.465, 4.179, 5.657], [3.65, 2.209, 5.38], [3.63, 5.246, 12.771], [7.308, 10.062, 24.819], [2.06, 3.05, 24.836], [7.475, 8.318, 20.797], [2.061, 10.055, 24.824], [4.504, 6.547, 24.885], [2.171, 8.25, 20.776], [5.933, 3.051, 23.345], [9.748, 3.054, 24.882], [7.308, 3.058, 24.812], [0.688, 10.056, 23.352], [9.75, 6.558, 24.876], [3.169, 9.741, 13.554], [3.255, 0.959, 18.379], [7.028, 1.809, 16.14], [9.557, 2.451, 14.251], [5.016, 3.262, 19.39], [7.677, 4.86, 20.697], [2.06, 6.558, 24.835], [4.504, 3.045, 24.88], [0.69, 3.057, 23.361], [2.27, 4.685, 20.738], [8.734, 3.077, 20.654], [10.073, 4.805, 23.067], [4.878, 10.18, 19.397], [2.097, 8.303, 22.873], [8.665, 10.0, 21.009], [6.13, 10.187, 21.17], [3.338, 10.054, 20.695], [7.345, 8.305, 22.868], [10.352, 6.294, 19.31], [10.071, 8.307, 23.061], [0.961, 6.344, 21.142], [2.1, 4.808, 22.88], [8.603, 8.306, 24.45], [3.352, 1.298, 24.458], [7.495, 1.349, 20.69], [0.413, 8.243, 19.731], [7.346, 4.813, 22.863], [2.124, 1.327, 20.806], [4.503, 10.048, 24.883], [1.048, 3.017, 21.313], [9.75, 10.056, 24.875], [8.6, 1.306, 24.446], [7.343, 1.306, 22.861], [1.218, 2.694, 17.259], [3.444, 6.653, 20.997], [10.072, 1.309, 23.062], [4.817, 1.299, 23.061], [3.218, 8.071, 18.856], [8.899, 4.898, 18.922], [4.822, 4.802, 23.07], [3.352, 8.297, 24.458], [6.228, 3.089, 21.171], [4.88, 6.486, 19.546], [8.6, 4.805, 24.45], [10.026, 10.076, 19.536], [5.934, 10.051, 23.35], [3.495, 2.803, 20.645], [5.921, 1.387, 19.271], [5.815, 8.38, 19.581], [2.096, 1.31, 22.873], [4.82, 8.299, 23.067], [7.699, 8.224, 16.028], [7.31, 6.557, 24.829], [0.862, 10.142, 21.227], [0.691, 6.556, 23.358], [5.939, 6.552, 23.355], [3.355, 4.799, 24.463], [9.846, 3.059, 18.845], [0.927, 4.06, 14.177], [5.871, 6.848, 17.603], [0.866, 4.53, 19.281], [3.581, 3.206, 14.999], [0.321, 2.825, 12.909], [8.136, 0.094, 14.677], [3.668, 4.862, 19.221], [4.501, 2.271, 11.823], [4.616, 1.015, 15.409], [8.718, 6.691, 20.684], [2.318, 0.515, 15.76], [2.018, 8.144, 17.529], [5.049, 3.32, 17.321], [8.749, 1.161, 19.053], [10.194, 0.652, 16.436], [6.202, 6.537, 21.222], [3.89, 9.854, 15.075], [8.274, 8.647, 18.746], [8.911, 1.611, 15.676], [6.209, 4.88, 19.339], [1.131, 9.694, 17.848], [1.723, 1.022, 17.355], [2.689, 7.327, 11.606], [0.568, 9.159, 11.631], [6.848, 8.347, 17.495], [0.902, 6.845, 17.592], [7.007, 9.466, 12.38], [9.092, 2.922, 16.954], [6.266, 1.25, 13.372], [2.691, 4.52, 14.211], [3.101, 8.544, 16.156], [5.467, 2.685, 15.711], [5.643, 9.391, 14.573]]}, "structure_after_r2SCAN": {"cell_angstrom": [10.5, 10.5, 30.0], "elements": "Si O O Si O O O O O O O O O O Si O O O O Si O Si O Si O O O Si O O Si O Si Si O O O O O Si O O Si Si Si Si Si O O O O O O Si Si O O O Si Si Si Si O O O O O O Si Si O O O O Hf O O Hf Hf O O Hf O O O O O Hf Hf O O Hf Hf O O Hf O O O O O Hf O O O Hf Hf Hf O O Hf O O O Hf O O O O O O O O Hf O Hf Hf Hf Hf O O O O O O O O Hf Hf Hf Hf O O O O Ge O O O O O O Ge O O O O W O W O O W O O W O O O O W O W O", "tags": "100111110011010010000000101011011001100100010100000110010011110011111001221221222221111112221121211121212221121212221122112211212111221212221111111111111111111111111111111111", "positions_angstrom": [[5.117, 5.233, 9.676], [6.033, 1.217, 6.152], [3.886, 8.082, 8.468], [3.724, 6.113, 11.377], [10.47, 1.246, 12.179], [0.179, 6.634, 11.644], [10.318, 0.366, 9.694], [6.156, 4.06, 10.007], [4.447, 2.524, 7.878], [1.002, 2.716, 5.115], [0.711, 0.981, 19.139], [7.378, 3.01, 11.802], [8.086, 0.843, 7.837], [1.349, 7.872, 9.513], [3.244, 1.565, 8.408], [6.092, 9.52, 7.684], [10.231, 4.011, 11.953], [9.304, 9.105, 7.886], [6.905, 5.936, 5.88], [1.547, 9.244, 5.719], [5.449, 5.414, 8.131], [9.769, 4.477, 8.347], [0.288, 3.91, 7.247], [2.596, 6.413, 5.842], [5.521, 9.322, 17.302], [10.462, 9.365, 5.439], [8.079, 9.573, 9.966], [6.982, 0.121, 6.854], [3.52, 5.05, 10.11], [2.188, 2.83, 12.39], [2.14, 1.703, 5.73], [8.36, 5.359, 10.941], [6.754, 9.83, 10.806], [4.805, 9.402, 8.655], [7.857, 9.764, 5.786], [8.711, 3.472, 9.231], [6.461, 3.703, 14.838], [8.753, 5.523, 7.657], [1.642, 5.239, 5.244], [0.637, 0.203, 11.144], [5.622, 3.816, 5.979], [9.032, 7.354, 5.823], [8.516, 5.862, 6.093], [6.177, 1.916, 11.945], [4.952, 2.414, 6.328], [6.918, 10.122, 13.751], [9.152, 8.893, 6.251], [4.192, 6.049, 5.822], [2.104, 0.169, 5.178], [2.278, 7.878, 5.137], [9.487, 4.816, 5.232], [2.887, 2.299, 9.781], [2.994, 5.449, 15.498], [5.515, 5.344, 6.495], [2.284, 7.912, 8.219], [5.386, 9.256, 10.16], [2.138, 6.531, 7.397], [2.01, 1.713, 7.366], [8.988, 10.339, 8.868], [1.2, 7.767, 11.112], [9.992, 5.309, 11.049], [7.7, 3.938, 10.47], [3.814, 0.082, 8.246], [1.738, 9.137, 7.322], [0.122, 5.146, 9.551], [6.521, 0.922, 10.736], [5.254, 6.432, 10.843], [2.263, 0.472, 11.225], [3.027, 1.92, 11.339], [0.465, 4.179, 5.657], [3.65, 2.209, 5.38], [3.631, 5.288, 12.785], [7.278, 9.703, 24.72], [2.03, 2.692, 24.738], [7.451, 7.973, 20.697], [2.03, 9.697, 24.726], [4.473, 6.189, 24.787], [2.146, 7.908, 20.679], [5.902, 2.692, 23.246], [9.717, 2.696, 24.784], [7.277, 2.7, 24.714], [0.657, 9.698, 23.254], [9.719, 6.199, 24.778], [3.342, 9.598, 13.529], [3.23, 0.65, 18.426], [7.131, 1.425, 16.157], [9.653, 2.337, 14.277], [4.979, 2.88, 19.326], [7.636, 4.533, 20.619], [2.03, 6.199, 24.736], [4.473, 2.687, 24.782], [0.659, 2.698, 23.263], [2.249, 4.338, 20.642], [8.674, 2.734, 20.606], [10.042, 4.447, 22.968], [4.821, 9.798, 19.321], [2.066, 7.945, 22.774], [8.637, 9.641, 20.898], [6.097, 9.807, 21.081], [3.319, 9.684, 20.658], [7.314, 7.946, 22.769], [10.332, 5.97, 19.213], [10.04, 7.948, 22.962], [0.928, 5.997, 21.045], [2.069, 4.45, 22.781], [8.572, 7.947, 24.351], [3.322, 0.94, 24.359], [7.454, 0.978, 20.6], [0.371, 7.904, 19.667], [7.316, 4.455, 22.765], [2.11, 0.981, 20.694], [4.473, 9.69, 24.784], [0.99, 2.654, 21.191], [9.719, 9.697, 24.777], [8.569, 0.947, 24.348], [7.313, 0.948, 22.762], [1.35, 2.42, 17.151], [3.406, 6.302, 20.872], [10.041, 0.95, 22.964], [4.786, 0.94, 22.963], [3.219, 7.784, 18.763], [8.874, 4.57, 18.884], [4.791, 4.443, 22.971], [3.322, 7.939, 24.36], [6.184, 2.722, 21.085], [4.859, 6.113, 19.432], [8.569, 4.447, 24.351], [10.016, 9.739, 19.431], [5.903, 9.693, 23.252], [3.462, 2.481, 20.612], [5.887, 1.002, 19.196], [5.801, 8.014, 19.466], [2.066, 0.952, 22.774], [4.789, 7.941, 22.969], [7.621, 7.894, 15.92], [7.279, 6.198, 24.73], [0.828, 9.824, 21.115], [0.66, 6.198, 23.259], [5.908, 6.193, 23.257], [3.325, 4.44, 24.364], [9.824, 2.741, 18.876], [1.116, 3.885, 14.286], [5.85, 6.458, 17.504], [0.851, 4.207, 19.185], [3.945, 3.011, 14.686], [0.418, 2.789, 12.95], [8.291, -0.086, 14.552], [3.648, 4.49, 19.128], [4.566, 2.161, 11.821], [4.669, 0.781, 15.466], [8.686, 6.361, 20.601], [2.417, 0.225, 15.744], [2.04, 7.85, 17.406], [5.115, 2.993, 17.252], [8.728, 0.83, 18.987], [10.287, 0.407, 16.384], [6.166, 6.182, 21.123], [4.014, 9.618, 15.078], [8.223, 8.301, 18.626], [9.008, 1.396, 15.642], [6.178, 4.502, 19.262], [1.147, 9.37, 17.788], [1.734, 0.734, 17.294], [2.708, 7.344, 11.585], [0.577, 9.157, 11.634], [6.785, 7.984, 17.395], [0.923, 6.544, 17.518], [7.047, 9.367, 12.326], [9.148, 2.662, 16.952], [6.34, 1.153, 13.401], [2.881, 4.354, 14.208], [3.12, 8.237, 16.03], [5.658, 2.433, 15.659], [5.779, 9.235, 14.541]]}, "run_times": ["melt and quench of 2 cells with the learned potential PET-MAD, 64 runs (174 atoms): 2,269 to 6,109 s each on 4 vCPUs (AMD EPYC, Intel Xeon).", "r²SCAN relaxation, 127 runs (174 atoms): 127 to 1,361 s each on 16 vCPUs (AMD EPYC, Intel Xeon).", "HSE06 single point, 4 runs (174 atoms): 421 to 807 s each on 16 vCPUs (AMD EPYC, Intel Xeon)."]}